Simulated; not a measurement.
{"formula": "Mg3Ir3Si8", "space_group": "F-43m", "property": "plasma frequency and Fermi velocity", "method": {"name": "r²SCAN", "program": "The DFT code and BoltzTraP2 26.3.1", "known_error": "In our tests on 28 metals, its plasma frequencies missed the measured ones by 13% in the median and were mostly too high, most of all in the magnets Fe and FeSn, at 1.7 and 2.6 times the measured."}, "notes": ["BoltzTraP2 interpolated the bands from 29 irreducible k-points. The sums over the Fermi surface are at 300 K, without spin–orbit coupling. The plasma frequency is Drude's, unscreened. All electrons are taken to have one mean free path λ, which isn't calculated. Correlations that make electrons heavier are left out."], "structure": {"cell": {"a": 12.202}, "sites": [["Mg", "4a", 0, 0, 0], ["Mg", "4c", 0.25, 0.25, 0.25], ["Mg", "16e", 0.6495, 0.6495, 0.6495], ["Ir", "24f", 0.2552, 0, 0], ["Si", "16e", 0.4265, 0.4265, 0.4265], ["Si", "48h", 0.18, 0.18, 0.0302]], "relaxed_in": "r²SCAN", "starting_structure": "a calculated one from the Materials Project"}, "values": {"plasma_frequency_eV": 2.1, "rms_fermi_velocity_1e5_m_per_s": 2.62, "resistivity_times_mean_free_path_1e-16_ohm_m2": 32.0}, "ground_state": {"method": "r²SCAN", "program": "dft", "energy_above_hull_meV_per_atom": 3, "magnetic_order": "none"}, "notes_on_the_results": {"notes": ["The remaining notes are on the crystal's structure and ground state.", "The ground state's Fermi level lies about 0.4 eV below a gap of about 0.5 eV, with 2 holes between them for every 28 atoms."]}, "run_times": {"this_property": ["r²SCAN single point with band energies, 3 runs (28 atoms, 5×5×5 k-mesh): from 14 s (bands at 16 k-points) to 64 s (bands at 320 k-points) on 16 vCPUs (AMD EPYC), summing to 97 s.", "BoltzTraP2, band interpolation and Boltzmann transport, 2 runs (28 atoms, 7 bands): 3 s (16 irreducible k-points) and 3 s (29 irreducible k-points) on 4 vCPUs (Intel Xeon).", "Together these used 26 vCPU-minutes."]}}